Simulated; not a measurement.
{"formula": "Pt5Be4Zn", "space_group": "P4/mmm", "property": "optical response and colour of a metal", "method": {"name": "r²SCAN", "program": "dft", "known_error": "In our tests on 21 metals, its reflectance near 633 nm missed the measured one by 4 percentage points in the median, but by 19 to 28 in copper, TiN and AuAl₂, and in an earlier test by 38 in VN."}, "notes": ["The spectrum is that of independent particles, without local fields or spin–orbit coupling. The free electrons' damping isn't calculated, but taken as 0.1 eV. The transitions between bands are smeared by 0.1 eV, and their lifetimes, which would smooth peaks and dips, are left out.", "A reflectance is a flat surface's at normal incidence, and the colour is that of its mirror reflection in daylight. They and ε are means over polarisations. The film is free-standing and has that mean ε, and the sunlight is AM1.5G. The sphere is far smaller than the wavelength, and a value for a range is a mean over photon energy.", "The lowest plasmon is taken as the first energy at which ε₁ rises through zero with an ε₂ under 2, or under 5 if that zero is sharp. The strongest peak of energy loss can lie far higher. Over 8 eV ε₁ often grazes zero, so the plasmon can be many eV wide, and another zero could have counted. Its energy hasn't been tested against measurement."], "values": {"unscreened_plasma_energy_of_free_electrons_eV": 6.68, "least_unscreened_plasma_energy_over_polarisations_eV": 6.26, "polarisation_of_plasmon_and_onset": "along c", "lowest_plasmon_eV": 22.46, "interband_onset_eV": null, "reflectance_percent": {"450 nm": 50, "550 nm": 58, "633 nm": 61, "650 nm": 61}, "permittivity_at_633_nm": {"ε1": -5.8, "ε2": 17}, "interband_ε2": {"0.5 eV": 21, "0.75 eV": 18, "1 eV": 23, "1.25 eV": 22, "1.5 eV": 21, "2 eV": 16, "3 eV": 11, "5 eV": 6.8}, "plasmonic_quality_−ε1/ε2_at_633_nm": 0.34, "colour_CIELAB": {"L*": 81, "a*": 0, "b*": 7, "C*": 7}, "sunlight_absorbed_by_an_opaque_piece_percent": 36, "daylight_through_a_10_nm_film_percent": 29, "width_of_hyperbolic_range_eV": 0.0, "absorption_of_a_small_sphere_in_water_um2_per_um3": {"400 to 700 nm": 18, "700 to 1350 nm": 5.4}, "mean_interband_ε2_from_800_to_2500_nm": 21}, "structure": {"cell": {"a": 2.79, "c": 15.309}, "sites": [["Pt", "1a", 0, 0, 0], ["Pt", "2g", 0, 0, 0.1878], ["Pt", "2g", 0, 0, 0.3776], ["Be", "2h", 0.5, 0.5, 0.0957], ["Be", "2h", 0.5, 0.5, 0.2881], ["Zn", "1d", 0.5, 0.5, 0.5]], "relaxed_in": "r²SCAN", "starting_structure": "a guess, made by putting other elements into another crystal's structure, and relaxing or resizing it with learned potentials"}, "ground_state": {"method": "r²SCAN", "program": "dft", "energy_above_hull_meV_per_atom": 0, "magnetic_order": "none"}, "notes_on_the_results": {"notes": ["The free electrons' plasma energy is 6.68 eV (6.3 across c and 7.4 along c). The plasmon is given for light polarised along c, where the crystal conducts best. That polarisation's ε₁ first rises through zero at 3.58 eV, but with an ε₂ of 6.3 that is too damped to count as a plasmon. The lowest zero that is sharp, or has little loss, is the plasmon at 22.46 eV.", "Up to 8 eV, the mean ε₂ of the transitions between bands has a local peak of 22 at 1.1 eV. For light polarised along c, the ε₂ of the transitions between bands is already over 1 at 0.3 eV, the lowest energy that is looked at, so no onset is given. A clear window, in which it stays under 1 just above the plasmon, is looked for only where the plasmon lies under 5 eV.", "At 633 nm, by axis, ε is −0.28 + 19i across c and −17 + 13i along c. Depending on the polarisation, it reflects 53% across c and 77% along c, a contrast of 23 points by the unrounded values.", "The absorption of a small sphere of it in water has no strong, clear peak between 0.5 and 5 eV, but rises to 61 μm² per μm³ by 5 eV. The sphere's plasmon needs ε₁ near −3.5 and a small ε₂.", "From 6.81 eV to 7.64 eV, ε₁ is negative for one polarisation and positive for another, and that is the widest of several such stretches. But to count as hyperbolic it has to be larger in size than ε₂ in both, and no such range is 0.05 eV wide. Within that stretch it comes nearest at 7.08 eV, where ε is 0.85 + 5.6i across c and −0.43 + 5.3i along c."]}, "run_times": {"this_property": ["r²SCAN single point with independent-particle optics (10 atoms, 484 k-points, 242-point k-mesh for the optics, 120 bands, k·p interpolation between the k-points): 71 s on 4 vCPUs (Intel Xeon)."]}}